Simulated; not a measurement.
{"formula": "RbCu4Cl7", "space_group": "Pmn2_1", "property": "orbital make-up of the electronic states", "method": {"name": "r²SCAN+U+rVV10 (U = 3 eV on Cu), with Löwdin's projections of the states", "program": "our DFT code", "known_error": "In our tests on eleven compounds of Cr to Ni, VASP's U, which acts on other orbitals than our DFT code's, gave the d states 1 to 9 points more of the valence edge, in one made the lowest empty state another band's, and moved the d states' centre up by up to 0.4 eV and the anion's p down by up to 0.6 in the five where those were compared, while another choice of orbitals often changes a share by 10 to 60% of itself."}, "notes": ["Our DFT code projects the states on free atoms' orbitals, made orthogonal by Löwdin's method, and our own script averages over energy, so counts and shares are approximate.", "A shell's centre is the mean energy of the middle 80% of its filled states, over all its element's atoms, and its marks are the means around their 10% and 90% points. Its count includes its share of the bonds, so a formally empty shell has one too.", "Energies are from the Fermi level, and states are counted down to −12 eV, or −17 for Rb 4p and Cl 3p. A shell may have gaps between its marks, so its centre is a mean and needn't be a level. Weight in a distant band can pull a mark far out, and the centre too.", "The U lowers the filled states of the shell that it acts on and raises the empty ones, so these figures depend on its size.", "Densities of states are of both spins, and are converged to about 5%, except beside narrow peaks and in dips. Those at the Fermi level are averaged over about 0.1 eV, so beside a steep edge they take in its tail.", "The empty d shell of Rb isn't projected on, though those of Ca, Sr and Ba are. So the other atoms' figures take in part of that weight, and can read up to about a fifth higher than they would beside one of those three.", "The rest of the states lies in shells that aren't named, such as most elements' outer s, or in no orbital, as between the atoms. Most metals' empty p shells aren't projected on, so their neighbours' counts and shares take in part of that weight.", "These states are calculated without spin–orbit coupling, which would split Rb 4p.", "The remaining notes are on the crystal's structure and ground state.", "r²SCAN+U+rVV10 can choose the wrong magnetic order, or give one to a crystal that really has none."], "caution": "The crystal's structure or ground state is in some doubt; see the notes after the results.", "values": {"filled_shells": {"Rb 4p": {"electrons_per_atom": 6.0, "centre_eV": -9.9, "lower_mark_eV": -9.9, "upper_mark_eV": -9.9}, "Cu 3d": {"electrons_per_atom": 9.6, "centre_eV": -2.7, "lower_mark_eV": -4.5, "upper_mark_eV": -1.0}, "Cl 3p": {"electrons_per_atom": 5.6, "centre_eV": -3.17, "lower_mark_eV": -5.0, "upper_mark_eV": -1.0}}, "states_at_the_fermi_level_per_eV_per_atom": 0.14, "mean_states_per_eV_per_atom_in_ranges_from_the_fermi_level": {"−1.5 to 0 eV": 0.91, "−0.3 to 0 eV": 0.38, "0 to 0.3 eV": 0.41, "0 to 1.5 eV": 0.11}, "shares_at_the_fermi_level_percent": {"Cu 3d": 62, "Cl 3p": 35, "the rest": 3}, "states_at_the_fermi_level_per_eV_per_atom_of_its_element": {"Cu 3d": 0.25, "Cl 3p": 0.082}}, "structure": {"cell": {"a": 15.489, "b": 5.977, "c": 5.936}, "sites": [["Rb", "2a", 0, 0.195, 0], ["Cu", "4b", 0.1222, 0.6504, 0.39], ["Cu", "4b", 0.2519, 0.8195, 0.9263], ["Cl", "2a", 0, 0.8124, 0.5097], ["Cl", "4b", 0.116, 0.2957, 0.5082], ["Cl", "4b", 0.1175, 0.7147, 0.0092], ["Cl", "4b", 0.252, 0.8049, 0.5215]], "relaxed_in": "r²SCAN+U+rVV10 (U = 3 eV on Cu)", "starting_structure": "a calculated one from the Alexandria database"}, "ground_state": {"method": "r²SCAN+U+rVV10", "program": "our DFT code", "energy_above_hull_meV_per_atom": 19, "magnetic_order": "ferromagnetic", "kind_of_order_is_decided_in_this_method": false}, "notes_on_the_results": {"notes": ["Within 1.5 eV of the Fermi level the density of states, per eV and atom and averaged over about 0.1 eV, is highest (1.57) at −1.10 eV. Within 1.5 eV of the Fermi level it is lowest (0.000) at the upper end of that range.", "The remaining notes are on the crystal's structure and ground state.", "The crystal's relaxation moved far from the starting structure.", "The magnetic order is undecided, since the lowest states are too close to rank with confidence.", "The electrons with a U may settle in several states, and this is the lowest that a search found in this cell.", "The crystal comes out as a metal with its U, which suits insulators: a U favours moments, and an order of charges or orbitals that would open a gap can be missed."]}, "run_times": {"this_property": ["Our DFT code, r²SCAN+U+rVV10 single point with density of states (24 atoms, 108 k-points, 605-point k-mesh for the density of states, spin-polarised): 11 min on 16 vCPUs (Intel Xeon)."]}}